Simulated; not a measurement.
{"formula": "Ac2CuSbS5", "space_group": "Cmc2_1", "property": "Mössbauer parameters", "of": {"nucleus": "121Sb"}, "method": {"name": "r²SCAN", "program": "dft", "known_error": "In our tests its isomer shifts missed 16 measured ones by 0.5 mm/s on average, and its quadrupole couplings missed 83 measured ones of various elements, three of them Sb's, by 10% in the median."}, "notes": ["The parameters are for atoms at rest. Velocities are for the γ ray of 37.13 keV. The coupling is eQVzz, for the ground level's tabulated quadrupole moment Q of −543 mb (Stone, IAEA, INDC(NDS)-0833, 2021).", "The isomer shift is against InSb, from the density at the nucleus by a straight line that is fitted to the measured shifts of 16 sites. In our tests that line put InSb itself at +0.47 mm/s, and not at zero. How well it ranks similar crystals hasn't been tested.", "Spin–orbit coupling is left out, which can move the gradients at and beside Sb. In our tests it moved some heavy elements' by next to nothing, and Bi's in Bi₂Se₃ by over half.", "The remaining notes are on the crystal's structure and ground state.", "r²SCAN puts Cu's and Ag's filled d levels too high, so such a compound's gap is typically 0.6 to 1.1 eV too narrow, and can close."], "structure": {"cell": {"a": 4.078, "b": 17.301, "c": 12.115}, "sites": [["Cu", "4a", 0, 0.0001, 0], ["Ac", "4a", 0, 0.3774, 0.1679], ["Ac", "4a", 0, 0.3862, 0.7881], ["Sb", "4a", 0, 0.3135, 0.4712], ["S", "4a", 0, 0.0019, 0.1927], ["S", "4a", 0, 0.137, 0.4741], ["S", "4a", 0, 0.1975, 0.1331], ["S", "4a", 0, 0.2065, 0.8199], ["S", "4a", 0, 0.4558, 0.4307]], "relaxed_in": "r²SCAN", "starting_structure": "a calculated one from the Alexandria database"}, "values": {"sites": {"Sb": {"isomer_shift_mm_per_s": -8.17, "quadrupole_coupling_mm_per_s": 5.58, "Vzz_1e21_V_per_m2": -12.7, "asymmetry": 0.28, "Vzz_axis": "towards a neighbouring S"}}}, "ground_state": {"method": "r²SCAN", "program": "dft", "energy_above_hull_meV_per_atom": 22, "magnetic_order": "none"}, "notes_on_the_results": {"notes": ["By Löwdin's projections, Sb's valence shell holds 1.90 s and 2.26 p electrons, of which the p orbital along the axis of Vzz holds 0.78 electrons, and the two across it 0.74 each on average. These counts move charge from anions to cations, so they compare only between sites with like neighbours, and to about 0.03 electron. In our tests an imbalance of under 0.2 electron followed the gradient poorly. In a few test crystals an s electron was worth about −19 mm/s of shift, and a p electron +1."]}, "run_times": {"this_property": ["r²SCAN single point with electric field gradients (18 atoms, 120 k-points): 63 s on 4 vCPUs (Intel Xeon).", "r²SCAN single point (18 atoms, 120 k-points): 87 s on 4 vCPUs (Intel Xeon).", "Together these used 10 vCPU-minutes."]}}